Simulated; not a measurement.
{"material": "amorphous Nb₀.₉Sr₀.₁O₂.₃₅ on GaN", "family": "amorphous insulators on GaN and silicon carbide", "design": {"channel": "GaN", "host": "Nb", "guest": "Sr", "share": 0.1, "nitrogen": 0}, "what": "one periodic stack of amorphous Nb₀.₉Sr₀.₁O₂.₃₅ and GaN(0001), with two interfaces", "formula": "Ga120Nb28Sr3H18N120O82", "method": "Quenched from the melt with the learned potential PET-MAD, and partly relaxed in r²SCAN with the channel's inner planes held. The barriers use this stack's line-up, HSE06 edges for the channel, and dielectric-dependent PBE0 edges for the vibrating glass. The channel is two mirrored halves, whose backs are capped with hydrogen and face each other across a gap.", "check_against_measurements": {"summary": "Barriers for holes were compared with 18 photoemission values from three groups, mostly of simple oxides on GaN. A change of insulator within one group's values was 0.63 eV off, against 1.03 eV for predicting no change, but among the metal oxides alone it was hardly better than predicting no change. Barriers for electrons failed the same check (1.6 eV off, no better than no change), and oxynitrides, the interface's own dipole and the other properties are unchecked.", "properties": {"barrier for holes": {"bar": "missed, with an error in a change of 0.63 eV, where 0.5 was allowed and predicting no change gives 1.03", "least_change_taken_as_resolved": "0.65 eV"}}, "failed": {"barrier for electrons": "an error in a change of 1.63 eV, against a bar of 0.50 and 1.60 for predicting no change"}}, "known_limit": "Against 12 measured cases on GaN and SiC, ten of this method's conduction edges were within about 0.8 eV, as often high as low. MgO's was about 3 eV too low, and that of an oxide of Al and Ti 1.5 eV too high. So a change in the barrier for electrons between insulators was no better than predicting none.", "caveats": ["By our own rule, a cell is partly crystallised if its cations' strongest Bragg peak is over half a perfect crystal's. Glassy ones have 0.15 to 0.4 of it, and some lie between.", "The hybrid's gaps of these glasses can miss those of real films by about 2 eV either way. Silica's is 9.9 eV against a measured 8.9 (Afanas'ev and Stesmans, 2000), and MgO's barriers on GaN are 2.3 eV for holes and 0.1 for electrons, against a measured 1.2 and 2.8 (Supardan and colleagues, 2019)."], "quench_ps": 14.4, "partly_crystallised": false, "strongest_bragg_peak_of_the_cations": 0.255, "barriers_ev": {"electrons": 0.341, "holes": 1.754}, "r2scan_gap_at_one_k_point_ev": 2.129, "largest_force_left_ev_angstrom": 0.521, "structure_from_learned_potential": {"lattice_angstrom": [[9.567, 5.524, 0.0], [-9.567, 5.524, 0.0], [0.0, 0.0, 49.174]], "sites_fractional": [["Ga", 0.9974, 0.5014, 0.5689], ["Ga", 0.1663, 0.8342, 0.5701], ["Ga", 0.9972, 0.9977, 0.5719], ["Ga", 0.1644, 0.3351, 0.5708], ["Ga", 0.3306, 0.6648, 0.5698], ["Ga", 0.3341, 0.17, 0.5727], ["Ga", 0.4985, 0.5013, 0.5705], ["Ga", 0.6658, 0.8336, 0.5708], ["Ga", 0.4988, 0.0025, 0.5701], ["Ga", 0.6653, 0.3367, 0.5693], ["Ga", 0.8322, 0.6649, 0.5701], ["Ga", 0.8328, 0.1678, 0.5716], ["N", 0.1659, 0.6678, 0.5574], ["N", 0.3321, 0.0027, 0.5582], ["N", 0.164, 0.166, 0.5592], ["N", 0.331, 0.4997, 0.5572], ["N", 0.4988, 0.834, 0.5572], ["N", 0.4971, 0.3342, 0.5569], ["N", 0.6666, 0.6682, 0.5579], ["N", 0.8325, 0.0008, 0.5585], ["N", 0.6665, 0.168, 0.5581], ["N", 0.8327, 0.5014, 0.5561], ["N", 0.999, 0.8335, 0.5572], ["N", 0.9973, 0.3333, 0.5568], ["Ga", 0.1667, 0.6669, 0.5176], ["Ga", 0.3332, 0.001, 0.5182], ["Ga", 0.1665, 0.1664, 0.5188], ["Ga", 0.333, 0.4997, 0.5178], ["Ga", 0.5001, 0.8334, 0.5178], ["Ga", 0.4991, 0.3332, 0.5179], ["Ga", 0.6667, 0.6667, 0.5181], ["Ga", 0.8336, 0.0003, 0.5184], ["Ga", 0.6672, 0.167, 0.5181], ["Ga", 0.8332, 0.5003, 0.5172], ["Ga", 0.9997, 0.8334, 0.5179], ["Ga", 0.9996, 0.333, 0.5177], ["N", 0.0, 0.5, 0.5047], ["N", 0.1667, 0.8333, 0.5047], ["N", 0.0, 0.0, 0.5047], ["N", 0.1667, 0.3333, 0.5047], ["N", 0.3333, 0.6667, 0.5047], ["N", 0.3333, 0.1667, 0.5047], ["N", 0.5, 0.5, 0.5047], ["N", 0.6667, 0.8333, 0.5047], ["N", 0.5, 0.0, 0.5047], ["N", 0.6667, 0.3333, 0.5047], ["N", 0.8333, 0.6667, 0.5047], ["N", 0.8333, 0.1667, 0.5047], ["Ga", 0.0, 0.5, 0.4649], ["Ga", 0.1667, 0.8333, 0.4649], ["Ga", 0.0, 0.0, 0.4649], ["Ga", 0.1667, 0.3333, 0.4649], ["Ga", 0.3333, 0.6667, 0.4649], ["Ga", 0.3333, 0.1667, 0.4649], ["Ga", 0.5, 0.5, 0.4649], ["Ga", 0.6667, 0.8333, 0.4649], ["Ga", 0.5, 0.0, 0.4649], ["Ga", 0.6667, 0.3333, 0.4649], ["Ga", 0.8333, 0.6667, 0.4649], ["Ga", 0.8333, 0.1667, 0.4649], ["N", 0.1667, 0.6667, 0.4519], ["N", 0.3333, 1.0, 0.4519], ["N", 0.1667, 0.1667, 0.4519], ["N", 0.3333, 0.5, 0.4519], ["N", 0.5, 0.8333, 0.4519], ["N", 0.5, 0.3333, 0.4519], ["N", 0.6667, 0.6667, 0.4519], ["N", 0.8333, 1.0, 0.4519], ["N", 0.6667, 0.1667, 0.4519], ["N", 0.8333, 0.5, 0.4519], ["N", 0.0, 0.8333, 0.4519], ["N", 1.0, 0.3333, 0.4519], ["Ga", 0.1667, 0.6667, 0.4121], ["Ga", 0.3333, 1.0, 0.4121], ["Ga", 0.1667, 0.1667, 0.4121], ["Ga", 0.3333, 0.5, 0.4121], ["Ga", 0.5, 0.8333, 0.4121], ["Ga", 0.5, 0.3333, 0.4121], ["Ga", 0.6667, 0.6667, 0.4121], ["Ga", 0.8333, 1.0, 0.4121], ["Ga", 0.6667, 0.1667, 0.4121], ["Ga", 0.8333, 0.5, 0.4121], ["Ga", 0.0, 0.8333, 0.4121], ["Ga", 1.0, 0.3333, 0.4121], ["N", 0.0, 0.5, 0.3991], ["N", 0.1667, 0.8333, 0.3991], ["N", 0.0, 0.0, 0.3991], ["N", 0.1667, 0.3333, 0.3991], ["N", 0.3333, 0.6667, 0.3991], ["N", 0.3333, 0.1667, 0.3991], ["N", 0.5, 0.5, 0.3991], ["N", 0.6667, 0.8333, 0.3991], ["N", 0.5, 0.0, 0.3991], ["N", 0.6667, 0.3333, 0.3991], ["N", 0.8333, 0.6667, 0.3991], ["N", 0.8333, 0.1667, 0.3991], ["Ga", 0.0, 0.5, 0.3593], ["Ga", 0.1667, 0.8333, 0.3593], ["Ga", 0.0, 0.0, 0.3593], ["Ga", 0.1667, 0.3333, 0.3593], ["Ga", 0.3333, 0.6667, 0.3593], ["Ga", 0.3333, 0.1667, 0.3593], ["Ga", 0.5, 0.5, 0.3593], ["Ga", 0.6667, 0.8333, 0.3593], ["Ga", 0.5, 0.0, 0.3593], ["Ga", 0.6667, 0.3333, 0.3593], ["Ga", 0.8333, 0.6667, 0.3593], ["Ga", 0.8333, 0.1667, 0.3593], ["N", 0.1667, 0.6667, 0.3463], ["N", 0.3333, 1.0, 0.3463], ["N", 0.1667, 0.1667, 0.3463], ["N", 0.3333, 0.5, 0.3463], ["N", 0.5, 0.8333, 0.3463], ["N", 0.5, 0.3333, 0.3463], ["N", 0.6667, 0.6667, 0.3463], ["N", 0.8333, 1.0, 0.3463], ["N", 0.6667, 0.1667, 0.3463], ["N", 0.8333, 0.5, 0.3463], ["N", 0.0, 0.8333, 0.3463], ["N", 1.0, 0.3333, 0.3463], ["H", 0.3333, 1.0, 0.3256], ["H", 0.1667, 0.1667, 0.3256], ["H", 0.3333, 0.5, 0.3256], ["H", 0.5, 0.8333, 0.3256], ["H", 0.6667, 0.6667, 0.3256], ["H", 0.6667, 0.1667, 0.3256], ["H", 0.8333, 0.5, 0.3256], ["H", 0.0, 0.8333, 0.3256], ["H", 1.0, 0.3333, 0.3256], ["Ga", 0.0033, 0.5008, 0.9999], ["Ga", 0.1729, 0.8364, 0.0001], ["Ga", 0.0071, 0.0072, 0.999], ["Ga", 0.1721, 0.3404, 0.0017], ["Ga", 0.3358, 0.667, 0.9989], ["Ga", 0.3464, 0.1728, 0.0003], ["Ga", 0.5054, 0.5066, 0.001], ["Ga", 0.67, 0.8361, 0.0003], ["Ga", 0.5021, 0.0004, 0.0014], ["Ga", 0.6721, 0.3363, 0.0003], ["Ga", 0.8373, 0.6661, 0.9997], ["Ga", 0.835, 0.166, 0.0007], ["N", 0.1694, 0.6676, 0.0128], ["N", 0.3368, 0.003, 0.0139], ["N", 0.1765, 0.1729, 0.0121], ["N", 0.3388, 0.5052, 0.0142], ["N", 0.5011, 0.8324, 0.0135], ["N", 0.5084, 0.342, 0.0137], ["N", 0.675, 0.6723, 0.0132], ["N", 0.8387, 0.0009, 0.0132], ["N", 0.6687, 0.1677, 0.0134], ["N", 0.8386, 0.5015, 0.0137], ["N", 0.0047, 0.8376, 0.0114], ["N", 0.9999, 0.3328, 0.0134], ["Ga", 0.1673, 0.6666, 0.0524], ["Ga", 0.3338, 0.0003, 0.0531], ["Ga", 0.1683, 0.1674, 0.0524], ["Ga", 0.3345, 0.5015, 0.0532], ["Ga", 0.4997, 0.8325, 0.0527], ["Ga", 0.5013, 0.3348, 0.0529], ["Ga", 0.6681, 0.6676, 0.0527], ["Ga", 0.834, 0.9998, 0.0527], ["Ga", 0.6669, 0.1669, 0.0529], ["Ga", 0.8341, 0.5001, 0.0528], ["Ga", 0.0006, 0.8339, 0.052], ["Ga", 0.9995, 0.3334, 0.0529], ["N", 0.0, 0.5, 0.0658], ["N", 0.1667, 0.8333, 0.0658], ["N", 0.0, 0.0, 0.0658], ["N", 0.1667, 0.3333, 0.0658], ["N", 0.3333, 0.6667, 0.0658], ["N", 0.3333, 0.1667, 0.0658], ["N", 0.5, 0.5, 0.0658], ["N", 0.6667, 0.8333, 0.0658], ["N", 0.5, 0.0, 0.0658], ["N", 0.6667, 0.3333, 0.0658], ["N", 0.8333, 0.6667, 0.0658], ["N", 0.8333, 0.1667, 0.0658], ["Ga", 0.0, 0.5, 0.1056], ["Ga", 0.1667, 0.8333, 0.1056], ["Ga", 0.0, 0.0, 0.1056], ["Ga", 0.1667, 0.3333, 0.1056], ["Ga", 0.3333, 0.6667, 0.1056], ["Ga", 0.3333, 0.1667, 0.1056], ["Ga", 0.5, 0.5, 0.1056], ["Ga", 0.6667, 0.8333, 0.1056], ["Ga", 0.5, 0.0, 0.1056], ["Ga", 0.6667, 0.3333, 0.1056], ["Ga", 0.8333, 0.6667, 0.1056], ["Ga", 0.8333, 0.1667, 0.1056], ["N", 0.1667, 0.6667, 0.1186], ["N", 0.3333, 1.0, 0.1186], ["N", 0.1667, 0.1667, 0.1186], ["N", 0.3333, 0.5, 0.1186], ["N", 0.5, 0.8333, 0.1186], ["N", 0.5, 0.3333, 0.1186], ["N", 0.6667, 0.6667, 0.1186], ["N", 0.8333, 1.0, 0.1186], ["N", 0.6667, 0.1667, 0.1186], ["N", 0.8333, 0.5, 0.1186], ["N", 0.0, 0.8333, 0.1186], ["N", 1.0, 0.3333, 0.1186], ["Ga", 0.1667, 0.6667, 0.1584], ["Ga", 0.3333, 1.0, 0.1584], ["Ga", 0.1667, 0.1667, 0.1584], ["Ga", 0.3333, 0.5, 0.1584], ["Ga", 0.5, 0.8333, 0.1584], ["Ga", 0.5, 0.3333, 0.1584], ["Ga", 0.6667, 0.6667, 0.1584], ["Ga", 0.8333, 1.0, 0.1584], ["Ga", 0.6667, 0.1667, 0.1584], ["Ga", 0.8333, 0.5, 0.1584], ["Ga", 0.0, 0.8333, 0.1584], ["Ga", 1.0, 0.3333, 0.1584], ["N", 0.0, 0.5, 0.1715], ["N", 0.1667, 0.8333, 0.1715], ["N", 0.0, 0.0, 0.1715], ["N", 0.1667, 0.3333, 0.1715], ["N", 0.3333, 0.6667, 0.1715], ["N", 0.3333, 0.1667, 0.1715], ["N", 0.5, 0.5, 0.1715], ["N", 0.6667, 0.8333, 0.1715], ["N", 0.5, 0.0, 0.1715], ["N", 0.6667, 0.3333, 0.1715], ["N", 0.8333, 0.6667, 0.1715], ["N", 0.8333, 0.1667, 0.1715], ["Ga", 0.0, 0.5, 0.2113], ["Ga", 0.1667, 0.8333, 0.2113], ["Ga", 0.0, 0.0, 0.2113], ["Ga", 0.1667, 0.3333, 0.2113], ["Ga", 0.3333, 0.6667, 0.2113], ["Ga", 0.3333, 0.1667, 0.2113], ["Ga", 0.5, 0.5, 0.2113], ["Ga", 0.6667, 0.8333, 0.2113], ["Ga", 0.5, 0.0, 0.2113], ["Ga", 0.6667, 0.3333, 0.2113], ["Ga", 0.8333, 0.6667, 0.2113], ["Ga", 0.8333, 0.1667, 0.2113], ["N", 0.1667, 0.6667, 0.2243], ["N", 0.3333, 1.0, 0.2243], ["N", 0.1667, 0.1667, 0.2243], ["N", 0.3333, 0.5, 0.2243], ["N", 0.5, 0.8333, 0.2243], ["N", 0.5, 0.3333, 0.2243], ["N", 0.6667, 0.6667, 0.2243], ["N", 0.8333, 1.0, 0.2243], ["N", 0.6667, 0.1667, 0.2243], ["N", 0.8333, 0.5, 0.2243], ["N", 0.0, 0.8333, 0.2243], ["N", 1.0, 0.3333, 0.2243], ["H", 0.3333, 1.0, 0.245], ["H", 0.1667, 0.1667, 0.245], ["H", 0.3333, 0.5, 0.245], ["H", 0.5, 0.8333, 0.245], ["H", 0.6667, 0.6667, 0.245], ["H", 0.6667, 0.1667, 0.245], ["H", 0.8333, 0.5, 0.245], ["H", 0.0, 0.8333, 0.245], ["H", 1.0, 0.3333, 0.245], ["Nb", 0.6094, 0.5467, 0.835], ["O", 0.9819, 0.492, 0.6067], ["O", 0.2385, 0.2311, 0.7973], ["O", 0.6947, 0.962, 0.7772], ["O", 0.4046, 0.5479, 0.7694], ["Nb", 0.7759, 0.8256, 0.7202], ["Nb", 0.1647, 0.0313, 0.7941], ["O", 0.8386, 0.6312, 0.963], ["O", 0.4225, 0.1906, 0.966], ["O", 0.0261, 0.5696, 0.8085], ["O", 0.2093, 0.3585, 0.8718], ["O", 0.3453, 0.5232, 0.9171], ["Nb", 0.6794, 0.0183, 0.9383], ["O", 0.5417, 0.5185, 0.8734], ["O", 0.5764, 0.7382, 0.734], ["O", 0.0742, 0.0437, 0.9039], ["Sr", 0.1999, 0.7728, 0.76], ["O", 0.0086, 0.5669, 0.7025], ["O", 0.5103, 0.8503, 0.923], ["O", 0.4225, 0.8033, 0.7829], ["O", 0.1643, 0.8494, 0.7162], ["O", 0.3134, 0.6174, 0.7037], ["O", 0.6701, 0.3686, 0.6055], ["O", 0.2156, 0.8576, 0.9635], ["O", 0.1674, 0.0155, 0.8346], ["Nb", 0.9901, 0.3478, 0.6258], ["O", 0.4024, 0.5158, 0.8327], ["O", 0.4753, 0.9118, 0.7187], ["O", 0.9466, 0.6839, 0.9127], ["O", 0.6188, 0.4309, 0.6536], ["O", 0.0698, 0.04, 0.7626], ["Nb", 0.5381, 0.2399, 0.9358], ["Nb", 0.5519, 0.7565, 0.7736], ["Nb", 0.7824, 0.4797, 0.6349], ["O", 0.1731, 0.436, 0.8073], ["Nb", 0.1588, 0.4545, 0.8478], ["O", 0.1501, 0.8295, 0.6079], ["Nb", 0.858, 0.5194, 0.9372], ["O", 0.4772, 0.8308, 0.6619], ["O", 0.0017, 0.4879, 0.9125], ["Nb", 0.1615, 0.4958, 0.9375], ["O", 0.4965, 0.9888, 0.6079], ["Nb", 0.0092, 0.4171, 0.7867], ["O", 0.8099, 0.3258, 0.8022], ["O", 0.4311, 0.0396, 0.8445], ["Nb", 0.3823, 0.3937, 0.8915], ["O", 0.5128, 0.5479, 0.9648], ["O", 0.6524, 0.8408, 0.963], ["Nb", 0.078, 0.6635, 0.8892], ["Nb", 0.0072, 0.8247, 0.6273], ["Nb", 0.145, 0.5585, 0.6832], ["O", 0.6532, 0.1547, 0.9226], ["Nb", 0.521, 0.6744, 0.939], ["O", 0.9172, 0.9722, 0.8061], ["Nb", 0.8965, 0.0406, 0.7693], ["O", 0.6211, 0.6989, 0.8037], ["O", 0.9596, 0.2258, 0.7748], ["O", 0.3893, 0.041, 0.9195], ["O", 0.8812, 0.7497, 0.7082], ["O", 0.6973, 0.4141, 0.9171], ["Nb", 0.3586, 0.4253, 0.7982], ["O", 0.6507, 0.691, 0.9161], ["Nb", 0.4435, 0.3575, 0.6315], ["O", 0.3495, 0.1932, 0.6095], ["Nb", 0.8522, 0.4674, 0.8301], ["O", 0.1758, 0.4, 0.9668], ["Nb", 0.0072, 0.1134, 0.9284], ["O", 0.8433, 0.3681, 0.6496], ["O", 0.3526, 0.2239, 0.8733], ["O", 0.8695, 0.0127, 0.7298], ["O", 0.9769, 0.9538, 0.609], ["O", 0.4322, 0.3244, 0.9212], ["O", 0.8175, 0.1347, 0.9636], ["O", 0.0665, 0.5119, 0.7564], ["O", 0.6856, 0.8337, 0.6895], ["O", 0.8476, 0.6596, 0.6076], ["O", 0.0814, 0.3044, 0.9213], ["O", 0.5078, 0.9873, 0.9639], ["O", 0.8168, 0.0043, 0.9155], ["O", 0.4835, 0.5042, 0.6074], ["O", 0.9481, 0.597, 0.8605], ["O", 0.2258, 0.7015, 0.9187], ["O", 0.8536, 0.1846, 0.6093], ["Sr", 0.8555, 0.8173, 0.8884], ["O", 0.339, 0.6857, 0.6075], ["Nb", 0.489, 0.7886, 0.6994], ["O", 0.0871, 0.4, 0.6615], ["O", 0.5212, 0.4165, 0.804], ["Nb", 0.4904, 0.8345, 0.6233], ["O", 0.0287, 0.0496, 0.9622], ["O", 0.6747, 0.4188, 0.8457], ["O", 0.1413, 0.3552, 0.6073], ["O", 0.7928, 0.5802, 0.8072], ["O", 0.3134, 0.0168, 0.7837], ["Nb", 0.2899, 0.0373, 0.8624], ["Nb", 0.3459, 0.8754, 0.9379], ["O", 0.9102, 0.6573, 0.6544], ["O", 0.6432, 0.8345, 0.6084], ["O", 0.2034, 0.6172, 0.865], ["Nb", 0.0478, 0.7659, 0.6888], ["O", 0.9684, 0.3729, 0.8471], ["O", 0.1778, 0.8596, 0.8809], ["O", 0.0076, 0.5058, 0.9617], ["O", 0.085, 0.9088, 0.6625], ["O", 0.7959, 0.7961, 0.7636], ["O", 0.6964, 0.3422, 0.9631], ["Nb", 0.844, 0.7722, 0.8004], ["O", 0.3318, 0.3566, 0.6559], ["Sr", 0.5467, 0.0618, 0.7996], ["O", 0.3311, 0.6711, 0.9608], ["O", 0.0305, 0.8192, 0.7929], ["O", 0.7702, 0.7285, 0.8421], ["O", 0.1788, 0.7155, 0.6654]]}, "structure_after_r2scan": {"lattice_angstrom": [[9.567, 5.524, 0.0], [-9.567, 5.524, 0.0], [0.0, 0.0, 49.174]], "sites_fractional": [["Ga", 0.9964, 0.4985, 0.5692], ["Ga", 0.1663, 0.8324, 0.5698], ["Ga", 0.9977, 0.9957, 0.5719], ["Ga", 0.1642, 0.3339, 0.5705], ["Ga", 0.3311, 0.6639, 0.57], ["Ga", 0.3346, 0.1699, 0.5727], ["Ga", 0.4987, 0.5, 0.5702], ["Ga", 0.6656, 0.8319, 0.5706], ["Ga", 0.4988, 0.0006, 0.5708], ["Ga", 0.6647, 0.3354, 0.5691], ["Ga", 0.8322, 0.6636, 0.5702], ["Ga", 0.8323, 0.1652, 0.5707], ["N", 0.1654, 0.6653, 0.5576], ["N", 0.3327, 0.0018, 0.5585], ["N", 0.164, 0.1647, 0.5592], ["N", 0.3311, 0.4989, 0.5572], ["N", 0.4988, 0.8331, 0.5573], ["N", 0.4971, 0.3333, 0.5568], ["N", 0.667, 0.667, 0.5578], ["N", 0.8329, 0.9984, 0.5583], ["N", 0.6657, 0.1663, 0.5582], ["N", 0.8327, 0.5002, 0.5562], ["N", 0.9992, 0.8318, 0.5572], ["N", 0.9968, 0.3318, 0.5566], ["Ga", 0.1666, 0.6665, 0.5178], ["Ga", 0.3336, 0.001, 0.5184], ["Ga", 0.1664, 0.1662, 0.5188], ["Ga", 0.333, 0.4997, 0.5178], ["Ga", 0.5, 0.8334, 0.5179], ["Ga", 0.4991, 0.3331, 0.5178], ["Ga", 0.6669, 0.6666, 0.518], ["Ga", 0.8337, 0.9998, 0.5183], ["Ga", 0.6667, 0.1666, 0.5181], ["Ga", 0.8334, 0.5004, 0.5173], ["Ga", 0.9997, 0.8332, 0.5179], ["Ga", 0.9996, 0.3331, 0.5176], ["N", 0.0, 0.5, 0.5047], ["N", 0.1667, 0.8333, 0.5047], ["N", 0.0, 0.0, 0.5047], ["N", 0.1667, 0.3333, 0.5047], ["N", 0.3333, 0.6667, 0.5047], ["N", 0.3333, 0.1667, 0.5047], ["N", 0.5, 0.5, 0.5047], ["N", 0.6667, 0.8333, 0.5047], ["N", 0.5, 0.0, 0.5047], ["N", 0.6667, 0.3333, 0.5047], ["N", 0.8333, 0.6667, 0.5047], ["N", 0.8333, 0.1667, 0.5047], ["Ga", 0.0, 0.5, 0.4649], ["Ga", 0.1667, 0.8333, 0.4649], ["Ga", 0.0, 0.0, 0.4649], ["Ga", 0.1667, 0.3333, 0.4649], ["Ga", 0.3333, 0.6667, 0.4649], ["Ga", 0.3333, 0.1667, 0.4649], ["Ga", 0.5, 0.5, 0.4649], ["Ga", 0.6667, 0.8333, 0.4649], ["Ga", 0.5, 0.0, 0.4649], ["Ga", 0.6667, 0.3333, 0.4649], ["Ga", 0.8333, 0.6667, 0.4649], ["Ga", 0.8333, 0.1667, 0.4649], ["N", 0.1667, 0.6667, 0.4519], ["N", 0.3333, 1.0, 0.4519], ["N", 0.1667, 0.1667, 0.4519], ["N", 0.3333, 0.5, 0.4519], ["N", 0.5, 0.8333, 0.4519], ["N", 0.5, 0.3333, 0.4519], ["N", 0.6667, 0.6667, 0.4519], ["N", 0.8333, 1.0, 0.4519], ["N", 0.6667, 0.1667, 0.4519], ["N", 0.8333, 0.5, 0.4519], ["N", 0.0, 0.8333, 0.4519], ["N", 1.0, 0.3333, 0.4519], ["Ga", 0.1667, 0.6667, 0.4121], ["Ga", 0.3333, 1.0, 0.4121], ["Ga", 0.1667, 0.1667, 0.4121], ["Ga", 0.3333, 0.5, 0.4121], ["Ga", 0.5, 0.8333, 0.4121], ["Ga", 0.5, 0.3333, 0.4121], ["Ga", 0.6667, 0.6667, 0.4121], ["Ga", 0.8333, 1.0, 0.4121], ["Ga", 0.6667, 0.1667, 0.4121], ["Ga", 0.8333, 0.5, 0.4121], ["Ga", 0.0, 0.8333, 0.4121], ["Ga", 1.0, 0.3333, 0.4121], ["N", 0.0, 0.5, 0.3991], ["N", 0.1667, 0.8333, 0.3991], ["N", 0.0, 0.0, 0.3991], ["N", 0.1667, 0.3333, 0.3991], ["N", 0.3333, 0.6667, 0.3991], ["N", 0.3333, 0.1667, 0.3991], ["N", 0.5, 0.5, 0.3991], ["N", 0.6667, 0.8333, 0.3991], ["N", 0.5, 0.0, 0.3991], ["N", 0.6667, 0.3333, 0.3991], ["N", 0.8333, 0.6667, 0.3991], ["N", 0.8333, 0.1667, 0.3991], ["Ga", 0.0, 0.5, 0.3593], ["Ga", 0.1667, 0.8333, 0.3593], ["Ga", 0.0, 0.0, 0.3593], ["Ga", 0.1667, 0.3333, 0.3593], ["Ga", 0.3333, 0.6667, 0.3593], ["Ga", 0.3333, 0.1667, 0.3593], ["Ga", 0.5, 0.5, 0.3593], ["Ga", 0.6667, 0.8333, 0.3593], ["Ga", 0.5, 0.0, 0.3593], ["Ga", 0.6667, 0.3333, 0.3593], ["Ga", 0.8333, 0.6667, 0.3593], ["Ga", 0.8333, 0.1667, 0.3593], ["N", 0.1667, 0.6667, 0.3463], ["N", 0.3333, 1.0, 0.3463], ["N", 0.1667, 0.1667, 0.3463], ["N", 0.3333, 0.5, 0.3463], ["N", 0.5, 0.8333, 0.3463], ["N", 0.5, 0.3333, 0.3463], ["N", 0.6667, 0.6667, 0.3463], ["N", 0.8333, 1.0, 0.3463], ["N", 0.6667, 0.1667, 0.3463], ["N", 0.8333, 0.5, 0.3463], ["N", 0.0, 0.8333, 0.3463], ["N", 1.0, 0.3333, 0.3463], ["H", 0.3333, 1.0, 0.3256], ["H", 0.1667, 0.1667, 0.3256], ["H", 0.3333, 0.5, 0.3256], ["H", 0.5, 0.8333, 0.3256], ["H", 0.6667, 0.6667, 0.3256], ["H", 0.6667, 0.1667, 0.3256], ["H", 0.8333, 0.5, 0.3256], ["H", 0.0, 0.8333, 0.3256], ["H", 1.0, 0.3333, 0.3256], ["Ga", 0.002, 0.4994, 0.0007], ["Ga", 0.1702, 0.8347, 0.9996], ["Ga", 0.0042, 0.0055, 0.9988], ["Ga", 0.169, 0.3376, 0.002], ["Ga", 0.3326, 0.6647, 0.9987], ["Ga", 0.3443, 0.1706, 0.9996], ["Ga", 0.5028, 0.5051, 0.0006], ["Ga", 0.6664, 0.8339, 0.9998], ["Ga", 0.4973, 0.9965, 0.0006], ["Ga", 0.6707, 0.3359, 0.0013], ["Ga", 0.8361, 0.6658, 0.0003], ["Ga", 0.8305, 0.1637, 0.0004], ["N", 0.1683, 0.6671, 0.0127], ["N", 0.3339, 0.0008, 0.0134], ["N", 0.1744, 0.1705, 0.0118], ["N", 0.3362, 0.5033, 0.0139], ["N", 0.4984, 0.8304, 0.0131], ["N", 0.5053, 0.3402, 0.0133], ["N", 0.6721, 0.6708, 0.0129], ["N", 0.8353, 0.999, 0.0127], ["N", 0.664, 0.1647, 0.0131], ["N", 0.8374, 0.5009, 0.014], ["N", 0.0034, 0.8372, 0.0115], ["N", 0.9966, 0.3299, 0.0134], ["Ga", 0.1675, 0.6669, 0.0525], ["Ga", 0.3336, 0.0002, 0.0529], ["Ga", 0.1681, 0.167, 0.0523], ["Ga", 0.3343, 0.5014, 0.0531], ["Ga", 0.4994, 0.8325, 0.0526], ["Ga", 0.5006, 0.3345, 0.0529], ["Ga", 0.6675, 0.6675, 0.0526], ["Ga", 0.8335, 0.9995, 0.0525], ["Ga", 0.6662, 0.1662, 0.0528], ["Ga", 0.8339, 0.5001, 0.0532], ["Ga", 0.0006, 0.8341, 0.0521], ["Ga", 0.999, 0.3328, 0.053], ["N", 0.0, 0.5, 0.0658], ["N", 0.1667, 0.8333, 0.0658], ["N", 0.0, 0.0, 0.0658], ["N", 0.1667, 0.3333, 0.0658], ["N", 0.3333, 0.6667, 0.0658], ["N", 0.3333, 0.1667, 0.0658], ["N", 0.5, 0.5, 0.0658], ["N", 0.6667, 0.8333, 0.0658], ["N", 0.5, 0.0, 0.0658], ["N", 0.6667, 0.3333, 0.0658], ["N", 0.8333, 0.6667, 0.0658], ["N", 0.8333, 0.1667, 0.0658], ["Ga", 0.0, 0.5, 0.1056], ["Ga", 0.1667, 0.8333, 0.1056], ["Ga", 0.0, 0.0, 0.1056], ["Ga", 0.1667, 0.3333, 0.1056], ["Ga", 0.3333, 0.6667, 0.1056], ["Ga", 0.3333, 0.1667, 0.1056], ["Ga", 0.5, 0.5, 0.1056], ["Ga", 0.6667, 0.8333, 0.1056], ["Ga", 0.5, 0.0, 0.1056], ["Ga", 0.6667, 0.3333, 0.1056], ["Ga", 0.8333, 0.6667, 0.1056], ["Ga", 0.8333, 0.1667, 0.1056], ["N", 0.1667, 0.6667, 0.1186], ["N", 0.3333, 1.0, 0.1186], ["N", 0.1667, 0.1667, 0.1186], ["N", 0.3333, 0.5, 0.1186], ["N", 0.5, 0.8333, 0.1186], ["N", 0.5, 0.3333, 0.1186], ["N", 0.6667, 0.6667, 0.1186], ["N", 0.8333, 1.0, 0.1186], ["N", 0.6667, 0.1667, 0.1186], ["N", 0.8333, 0.5, 0.1186], ["N", 0.0, 0.8333, 0.1186], ["N", 1.0, 0.3333, 0.1186], ["Ga", 0.1667, 0.6667, 0.1584], ["Ga", 0.3333, 1.0, 0.1584], ["Ga", 0.1667, 0.1667, 0.1584], ["Ga", 0.3333, 0.5, 0.1584], ["Ga", 0.5, 0.8333, 0.1584], ["Ga", 0.5, 0.3333, 0.1584], ["Ga", 0.6667, 0.6667, 0.1584], ["Ga", 0.8333, 1.0, 0.1584], ["Ga", 0.6667, 0.1667, 0.1584], ["Ga", 0.8333, 0.5, 0.1584], ["Ga", 0.0, 0.8333, 0.1584], ["Ga", 1.0, 0.3333, 0.1584], ["N", 0.0, 0.5, 0.1715], ["N", 0.1667, 0.8333, 0.1715], ["N", 0.0, 0.0, 0.1715], ["N", 0.1667, 0.3333, 0.1715], ["N", 0.3333, 0.6667, 0.1715], ["N", 0.3333, 0.1667, 0.1715], ["N", 0.5, 0.5, 0.1715], ["N", 0.6667, 0.8333, 0.1715], ["N", 0.5, 0.0, 0.1715], ["N", 0.6667, 0.3333, 0.1715], ["N", 0.8333, 0.6667, 0.1715], ["N", 0.8333, 0.1667, 0.1715], ["Ga", 0.0, 0.5, 0.2113], ["Ga", 0.1667, 0.8333, 0.2113], ["Ga", 0.0, 0.0, 0.2113], ["Ga", 0.1667, 0.3333, 0.2113], ["Ga", 0.3333, 0.6667, 0.2113], ["Ga", 0.3333, 0.1667, 0.2113], ["Ga", 0.5, 0.5, 0.2113], ["Ga", 0.6667, 0.8333, 0.2113], ["Ga", 0.5, 0.0, 0.2113], ["Ga", 0.6667, 0.3333, 0.2113], ["Ga", 0.8333, 0.6667, 0.2113], ["Ga", 0.8333, 0.1667, 0.2113], ["N", 0.1667, 0.6667, 0.2243], ["N", 0.3333, 1.0, 0.2243], ["N", 0.1667, 0.1667, 0.2243], ["N", 0.3333, 0.5, 0.2243], ["N", 0.5, 0.8333, 0.2243], ["N", 0.5, 0.3333, 0.2243], ["N", 0.6667, 0.6667, 0.2243], ["N", 0.8333, 1.0, 0.2243], ["N", 0.6667, 0.1667, 0.2243], ["N", 0.8333, 0.5, 0.2243], ["N", 0.0, 0.8333, 0.2243], ["N", 1.0, 0.3333, 0.2243], ["H", 0.3333, 1.0, 0.245], ["H", 0.1667, 0.1667, 0.245], ["H", 0.3333, 0.5, 0.245], ["H", 0.5, 0.8333, 0.245], ["H", 0.6667, 0.6667, 0.245], ["H", 0.6667, 0.1667, 0.245], ["H", 0.8333, 0.5, 0.245], ["H", 0.0, 0.8333, 0.245], ["H", 1.0, 0.3333, 0.245], ["Nb", 0.5913, 0.509, 0.8345], ["O", 0.9742, 0.4809, 0.607], ["O", 0.2292, 0.1872, 0.7982], ["O", 0.6898, 0.912, 0.7783], ["O", 0.374, 0.5085, 0.772], ["Nb", 0.7755, 0.777, 0.7221], ["Nb", 0.1569, 0.9885, 0.8002], ["O", 0.8396, 0.6351, 0.9636], ["O", 0.413, 0.1788, 0.9646], ["O", 0.016, 0.4972, 0.8189], ["O", 0.1922, 0.3327, 0.8703], ["O", 0.3337, 0.5135, 0.9166], ["Nb", 0.6635, 0.007, 0.9382], ["O", 0.5316, 0.495, 0.8739], ["O", 0.5721, 0.6951, 0.7361], ["O", 0.0612, 0.0235, 0.9031], ["Sr", 0.1945, 0.7436, 0.7594], ["O", 0.021, 0.5476, 0.7036], ["O", 0.4957, 0.8392, 0.922], ["O", 0.4125, 0.7704, 0.7837], ["O", 0.1805, 0.8322, 0.715], ["O", 0.3179, 0.5874, 0.7028], ["O", 0.6667, 0.366, 0.6053], ["O", 0.2009, 0.8468, 0.9623], ["O", 0.163, 0.9913, 0.8394], ["Nb", 0.982, 0.3337, 0.6256], ["O", 0.3998, 0.4879, 0.8327], ["O", 0.4826, 0.8768, 0.7211], ["O", 0.9353, 0.6673, 0.9131], ["O", 0.6226, 0.4327, 0.6537], ["O", 0.0637, 0.9949, 0.766], ["Nb", 0.541, 0.2524, 0.9362], ["Nb", 0.5365, 0.7161, 0.774], ["Nb", 0.7835, 0.472, 0.6348], ["O", 0.1399, 0.3658, 0.8118], ["Nb", 0.0982, 0.4007, 0.8493], ["O", 0.1505, 0.8216, 0.6077], ["Nb", 0.8565, 0.5169, 0.9393], ["O", 0.4884, 0.816, 0.6631], ["O", 0.9863, 0.4658, 0.9144], ["Nb", 0.1524, 0.4804, 0.9373], ["O", 0.4974, 0.9825, 0.6086], ["Nb", 0.9795, 0.3623, 0.7893], ["O", 0.7853, 0.2767, 0.8042], ["O", 0.4241, 0.0153, 0.85], ["Nb", 0.3661, 0.3773, 0.8905], ["O", 0.5075, 0.5402, 0.9639], ["O", 0.6407, 0.8357, 0.9622], ["Nb", 0.0582, 0.6338, 0.8883], ["Nb", 0.0094, 0.8178, 0.6272], ["Nb", 0.1484, 0.5319, 0.683], ["O", 0.6191, 0.1373, 0.9233], ["Nb", 0.5082, 0.6646, 0.9384], ["O", 0.9069, 0.9227, 0.8078], ["Nb", 0.8957, 0.997, 0.7703], ["O", 0.6153, 0.6535, 0.8014], ["O", 0.9509, 0.1847, 0.775], ["O", 0.3451, 0.9958, 0.9111], ["O", 0.8925, 0.7207, 0.7083], ["O", 0.6943, 0.4151, 0.9175], ["Nb", 0.3358, 0.3833, 0.8], ["O", 0.6366, 0.6856, 0.9147], ["Nb", 0.448, 0.3605, 0.6313], ["O", 0.3499, 0.1961, 0.6094], ["Nb", 0.8179, 0.409, 0.835], ["O", 0.1668, 0.3863, 0.9664], ["Nb", 0.9966, 0.0982, 0.9271], ["O", 0.8345, 0.3514, 0.6491], ["O", 0.3431, 0.2083, 0.8744], ["O", 0.8629, 0.9657, 0.7316], ["O", 0.983, 0.9504, 0.609], ["O", 0.4193, 0.3167, 0.9215], ["O", 0.7954, 0.1292, 0.9635], ["O", 0.0309, 0.482, 0.7626], ["O", 0.6839, 0.7848, 0.6913], ["O", 0.8479, 0.6572, 0.6078], ["O", 0.0774, 0.2908, 0.9202], ["O", 0.4858, 0.9704, 0.9629], ["O", 0.8042, 0.9992, 0.9153], ["O", 0.4867, 0.5054, 0.6071], ["O", 0.9094, 0.5519, 0.8627], ["O", 0.21, 0.682, 0.9183], ["O", 0.8484, 0.1727, 0.6085], ["Sr", 0.8445, 0.7944, 0.8864], ["O", 0.3421, 0.6824, 0.6078], ["Nb", 0.4939, 0.7587, 0.6996], ["O", 0.0744, 0.3722, 0.6615], ["O", 0.5048, 0.3804, 0.8037], ["Nb", 0.4931, 0.8288, 0.6241], ["O", 0.0166, 0.042, 0.9616], ["O", 0.6391, 0.3649, 0.847], ["O", 0.1361, 0.3506, 0.6068], ["O", 0.7846, 0.5318, 0.8099], ["O", 0.3046, 0.9737, 0.789], ["Nb", 0.29, 0.0163, 0.8694], ["Nb", 0.3278, 0.8587, 0.9364], ["O", 0.9223, 0.6454, 0.6536], ["O", 0.6439, 0.83, 0.6083], ["O", 0.1676, 0.5711, 0.8664], ["Nb", 0.064, 0.7502, 0.6875], ["O", 0.9081, 0.3022, 0.8551], ["O", 0.1446, 0.819, 0.8779], ["O", 0.0023, 0.5, 0.9627], ["O", 0.0918, 0.8949, 0.6628], ["O", 0.8055, 0.749, 0.7637], ["O", 0.6918, 0.347, 0.9638], ["Nb", 0.8391, 0.7256, 0.8011], ["O", 0.3365, 0.3646, 0.6553], ["Sr", 0.5386, 0.0214, 0.8034], ["O", 0.3213, 0.6599, 0.9603], ["O", 0.0276, 0.7732, 0.7963], ["O", 0.7539, 0.6886, 0.8415], ["O", 0.1854, 0.6913, 0.6649]]}, "definitions": "The barrier for holes is the channel's valence edge less the insulator's, and that for electrons is the insulator's conduction edge less the channel's. By our own rule, the glass's valence edge passes over one filled level for every 20 anions, which in oxides usually puts it 0.2 to 0.7 eV under the highest, and with nitrogen can put it further. Its conduction edge passes over up to as many empty levels that are spread over fewer than ten atoms.", "run_times": ["r²SCAN and HSE06 on the channel's crystal (4 atoms): 11 s on 16 vCPUs (Intel Xeon).", "melt, quench and vibrations of the glass with PET-MAD, 6 runs (97 atoms): 1,861 to 2,448 s each on 4 vCPUs (AMD EPYC).", "r²SCAN relaxation of the glass in the DFT code, 6 runs (97 atoms): 264 to 1,268 s each on 16 vCPUs (AMD EPYC, Intel Xeon).", "levels of the glass in the DFT code, once with HSE06 and twice with dielectric-dependent PBE0, 6 runs (97 atoms): 247 to 549 s each on 16 vCPUs (AMD EPYC).", "melt and quench of the insulator on the channel with PET-MAD, 10 runs (281 atoms): 1,310 to 5,133 s each on 16 vCPUs (AMD EPYC).", "r²SCAN relaxation of the stack in the DFT code, 10 runs (371 atoms): 496 to 934 s each on 16 vCPUs (AMD EPYC, Intel Xeon)."]}